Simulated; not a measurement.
{"formula": "BaZn3(BO3)2F2", "space_group": "P-3", "property": "vacancy", "of": {"defect": "F vacancy", "charge": 0}, "method": {"name": "r²SCAN supercell, relaxed in a fixed cell", "program": "dft", "known_error": "In 25 pure metals the vacancy's energy was 0.3 eV from the measured one on average and up to 1.1 eV off, and five vacancies other than O's in compounds with a gap were 0.2 to 1.1 eV too low; no alloy or metallic compound was checked, and of magnetic compounds only two oxides, whose O vacancies were 0.3 and 0.9 eV too high."}, "notes": ["It is in a supercell of 126 atoms that repeats every 11.4 Å.", "In the compound the chemical potential of F is at most its element's, and wherever it is lower, the vacancy costs less by as much.", "Only the neutral defect was calculated, though in a crystal with a gap a charged one may cost less.", "The remaining notes are on the crystal's structure and ground state.", "The gap in r²SCAN is typically 20 to 30% too narrow, by our tests."], "structure": {"cell": {"a": 4.89, "c": 7.695}, "sites": [["Ba", "1a", 0, 0, 0], ["Zn", "1b", 0, 0, 0.5], ["Zn", "2d", "1/3", "2/3", 0.289], ["B", "2d", "1/3", "2/3", 0.6718], ["O", "6g", 0.0721, 0.3683, 0.67], ["F", "2d", "1/3", "2/3", 0.0318]], "relaxed_in": "r²SCAN", "starting_structure": "a calculated one from the Open Quantum Materials Database"}, "values": {"formation_energy_with_its_atom_put_in_its_element_eV": 5.8, "the_same_with_no_atom_moved_eV": 6.08, "element_as": "F₂ molecules", "change_of_net_moment_muB": 1.0}, "ground_state": {"method": "r²SCAN", "program": "dft", "energy_above_hull_meV_per_atom": 12, "magnetic_order": "none"}, "notes_on_the_results": {"notes": ["Relaxing moves the nearest atom, Zn, by 0.35 Å inwards.", "The crystal's gap in r²SCAN is 4.35 eV, and the vacancy leaves 1.0 electrons in it, about 2.7 eV above the valence band. Its empty levels lie down to about 0.1 eV under the conduction band.", "A learned potential (PET-OMat) gave DFT its first guess, and found no other low minimum by pushing the atoms around this vacancy. From the undistorted crystal, DFT reached the same energy."]}, "run_times": {"this_property": ["The learned potential PET-OMat, relaxations of a supercell with a vacancy (125 atoms, 1 defect position): 2.1 min on 16 vCPUs (AMD EPYC).", "r²SCAN relaxation in a fixed cell, 5 runs (4 k-points): from 18 s (125 atoms, 6 steps) to 54 s (126 atoms, 5 steps) on 16 vCPUs, summing to 2.9 min.", "r²SCAN single point, 6 runs (125 atoms, spin-polarised): from 24 s (4 k-points) to 1.8 min (3×3×3 k-mesh) on 16 vCPUs, summing to 4.0 min.", "r²SCAN single point, 2 runs (14 atoms): 5 s (36 k-points) and 11 s (243 k-points) on 4 vCPUs (AMD EPYC).", "Together these used 2.4 vCPU-hours.", "Its runs, timed or not, include those on the perfect crystal, but not any shared ones behind its element's energy."]}}